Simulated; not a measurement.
{"formula": "Mn6Ga2CN", "space_group": "Fm-3m", "property": "Bader charges", "method": {"name": "r²SCAN, with Bader's analysis of the density", "program": "our DFT code", "known_error": "In our tests on over 100 crystals, our DFT code's and VASP's mean charges of an element differed by 0.01 e in the median, and by about 0.3 e at most, in perchlorates, where our DFT code's match a calculation with all the electrons."}, "notes": ["A Bader charge is not an oxidation state: in a salt it's usually smaller, and in an alloy it also counts how the atoms share the space.", "Our own script averages the atoms' charges, and gives any maximum of the density on a bond between two like atoms of a non-metal or metalloid to those atoms.", "Electrons between the atoms, as in an electride, count as an atom's unless the density has a maximum there.", "The remaining notes are on the crystal's structure and ground state.", "r²SCAN can give a metal moments that are too large, or that the real one lacks, and can choose the wrong order."], "caution": "The crystal's structure or ground state is in some doubt; see the notes after the results.", "values": {"mean_charges_e": {"Mn": 0.72, "Ga": -0.51, "C": -1.64, "N": -1.68}, "mean_basin_volumes_Å3": {"Mn": 11.4, "Ga": 17.9, "C": 10.0, "N": 9.8}}, "structure": {"cell": {"a": 7.911}, "sites": [["Mn", "24e", 0.2487, 0, 0], ["Ga", "8c", 0.25, 0.25, 0.25], ["C", "4a", 0, 0, 0], ["N", "4b", 0.5, 0.5, 0.5]], "relaxed_in": "r²SCAN", "starting_structure": "a calculated one from the Alexandria database"}, "ground_state": {"method": "r²SCAN", "program": "our DFT code", "energy_above_hull_meV_per_atom": 0, "magnetic_order": "antiferromagnetic"}, "notes_on_the_results": {"notes": ["The remaining notes are on the crystal's structure and ground state.", "In its magnetic order, a distortion strains the crystal by up to 0.8%, which is averaged out in the structure that is given."]}, "run_times": {"this_property": ["Our DFT code, r²SCAN single point with Bader charges (20 atoms, 392 k-points, spin-polarised): 57 s on 16 vCPUs (AMD EPYC)."]}}